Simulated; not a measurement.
{"formula": "Ti3NiPt2", "space_group": "Cmmm", "property": "altermagnetism and spin splitting", "method": {"name": "r²SCAN", "program": "dft", "known_error": "Its classing of a given order agreed with a second analysis for all 137 antiferromagnets in our tests, so it is as sure as the calculated order and structure."}, "notes": ["The values leave out spin–orbit coupling.", "The remaining notes are on the crystal's structure and ground state.", "r²SCAN can give a metal moments that are too large, or that the real one lacks, and can choose the wrong order."], "values": {"is_altermagnet": false, "largest_spin_moment_within_a_sphere_μB": 0.57}, "structure": {"cell": {"a": 3.927, "b": 11.779, "c": 3.809}, "sites": [["Ti", "2a", 0, 0, 0], ["Ti", "4i", 0, 0.3378, 0], ["Ni", "2c", 0.5, 0, 0.5], ["Pt", "4j", 0, 0.1631, 0.5]], "relaxed_in": "r²SCAN", "starting_structure": "a calculated one from the Alexandria database"}, "ground_state": {"method": "r²SCAN", "program": "dft", "energy_above_hull_meV_per_atom": 47, "magnetic_order": "antiferromagnetic"}, "notes_on_the_results": {"notes": ["In the calculated order, spins are parallel out to 2.85 Å, and opposed in all of the Ti1–Ti1 pairs at 3.81 Å and in 2/3 of the Ti2–Ti2 pairs at 3.81 Å. An element's sites are numbered as they come in the structure. The real crystal's pattern can be another.", "It isn't an altermagnet, since a translation takes one spin's atoms to the other's, which makes the two spins' bands the same at every k-point. None of the orders that were searched is one."]}}